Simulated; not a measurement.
{"series": "on hydroxylated monoclinic HfO₂(-111), with 2.3 terminal OH and 2.3 bridging OH per nm²: a precursor of Cu binds at O–H and loses hfac as Hhfac", "what_changes": "the rest of the precursor", "about": "These values are gathered from the members' own records, and the series may have further members that aren't given here. A pair of members is compared in the methods that have both. The methods disagree on it if two put it in opposite orders, each by more than any stated margin, and it's otherwise too close to tell if one is within that margin. Signs are counted likewise. A percentage is null where the mean size is within the margin. Agreement between methods doesn't show that they're right.", "quantities": [{"quantity": "the barrier from the lowest earlier minimum on the surface to the saddle, in eV", "methods_and_checks": ["Plane-wave PAW DFT on slabs in the DFT code, with no zero-point terms. A learned potential proposed the structures, r²SCAN+rVV10 converged them, and any other method is a single point on those. This sort of step missed our check against measurements. Against 4 measured apparent activation energies, of silanes with silica's OH and of water with Al–CH₃, with zero-point terms added, r²SCAN+rVV10 was off by 0.27 eV on average (31% of their mean size), and too low in 2. On the same structures the error was 0.26 eV (30%) in HSE06-D3(BJ), 0.28 eV (33%) in rev-vdW-DF2, 0.48 eV (56%) in RPBE. Of 5 differences over 0.3 eV between those cases, r²SCAN+rVV10 had the right sign in 3, and was off by 0.45 eV (55%) on average. One reference was measured in supercritical CO₂, and one is our slope through two measured rates. No barrier of a metal precursor, or on a nitride, was checked. As a rough test of energies, one molecule's ligand exchanges in r²SCAN+rVV10 released this share of a whole cycle's measured heat, which includes the film's condensation: 72% for Al₂O₃. RPBE has no dispersion term, so can put a state that dispersion binds, as it does a large adsorbed molecule, far too high. The methods' agreement is therefore also counted without it."], "members": [{"member": "Cu(hfac)(vtms)", "note": "Its own record lists a doubt. Its largest rise ends at a product far above its lowest.", "r²SCAN+rVV10": 1.99, "HSE06-D3(BJ)": 2.0, "rev-vdW-DF2": 1.77, "RPBE": 1.43, "ωB97M-V": 1.98}, {"member": "Cu(hfac)₂", "note": "Its own record lists a doubt.", "r²SCAN+rVV10": 1.14, "HSE06-D3(BJ)": 1.12, "rev-vdW-DF2": 0.97, "RPBE": 0.7, "ωB97M-V": 1.2}], "agreement": {"margin": 0.03, "all methods but RPBE": {"on_each_member's_sign": {"agree": 2, "disagree": 0}, "on_each_pair's_order": {"agree": 1, "disagree": 0}}, "all methods": {"on_each_member's_sign": {"agree": 2, "disagree": 0}, "on_each_pair's_order": {"agree": 1, "disagree": 0}}, "HSE06-D3(BJ) against r²SCAN+rVV10": {"on_each_member's_sign": {"agree": 2, "disagree": 0}, "on_each_pair's_order": {"agree": 1, "disagree": 0}, "mean_difference": -0.005, "mean_absolute_difference_as_percent_of_the_mean_size": 1.0, "mean_absolute_difference_in_changes_between_members_as_percent_of_their_mean_size": 3.5}, "rev-vdW-DF2 against r²SCAN+rVV10": {"on_each_member's_sign": {"agree": 2, "disagree": 0}, "on_each_pair's_order": {"agree": 1, "disagree": 0}, "mean_difference": -0.195, "mean_absolute_difference_as_percent_of_the_mean_size": 12.5, "mean_absolute_difference_in_changes_between_members_as_percent_of_their_mean_size": 5.9}, "ωB97M-V against r²SCAN+rVV10": {"on_each_member's_sign": {"agree": 2, "disagree": 0}, "on_each_pair's_order": {"agree": 1, "disagree": 0}, "mean_difference": 0.025, "mean_absolute_difference_as_percent_of_the_mean_size": 2.2, "mean_absolute_difference_in_changes_between_members_as_percent_of_their_mean_size": 8.2}, "RPBE against r²SCAN+rVV10": {"on_each_member's_sign": {"agree": 2, "disagree": 0}, "on_each_pair's_order": {"agree": 1, "disagree": 0}, "mean_difference": -0.5, "mean_absolute_difference_as_percent_of_the_mean_size": 31.9, "mean_absolute_difference_in_changes_between_members_as_percent_of_their_mean_size": 14.1}}}, {"quantity": "the largest rise on the whole way from the reactants to the products, any desorption included, in eV", "methods_and_checks": ["Plane-wave PAW DFT on slabs in the DFT code, with no zero-point terms. A learned potential proposed the structures, r²SCAN+rVV10 converged them, and any other method is a single point on those. This sort of step missed our check against measurements. Against 4 measured apparent activation energies, of silanes with silica's OH and of water with Al–CH₃, with zero-point terms added, r²SCAN+rVV10 was off by 0.27 eV on average (31% of their mean size), and too low in 2. On the same structures the error was 0.26 eV (30%) in HSE06-D3(BJ), 0.28 eV (33%) in rev-vdW-DF2, 0.48 eV (56%) in RPBE. Of 5 differences over 0.3 eV between those cases, r²SCAN+rVV10 had the right sign in 3, and was off by 0.45 eV (55%) on average. One reference was measured in supercritical CO₂, and one is our slope through two measured rates. No barrier of a metal precursor, or on a nitride, was checked. As a rough test of energies, one molecule's ligand exchanges in r²SCAN+rVV10 released this share of a whole cycle's measured heat, which includes the film's condensation: 72% for Al₂O₃. RPBE has no dispersion term, so can put a state that dispersion binds, as it does a large adsorbed molecule, far too high. The methods' agreement is therefore also counted without it."], "members": [{"member": "Cu(hfac)(vtms)", "note": "Its own record lists a doubt. Its largest rise ends at a product far above its lowest.", "r²SCAN+rVV10": 2.9, "HSE06-D3(BJ)": 2.61, "rev-vdW-DF2": 2.22, "RPBE": 2.61, "ωB97M-V": 2.88}, {"member": "Cu(hfac)₂", "note": "Its own record lists a doubt.", "r²SCAN+rVV10": 2.38, "HSE06-D3(BJ)": 2.11, "rev-vdW-DF2": 1.79, "RPBE": 1.53, "ωB97M-V": 2.42}], "agreement": {"margin": 0.03, "all methods but RPBE": {"on_each_member's_sign": {"agree": 2, "disagree": 0}, "on_each_pair's_order": {"agree": 1, "disagree": 0}}, "all methods": {"on_each_member's_sign": {"agree": 2, "disagree": 0}, "on_each_pair's_order": {"agree": 1, "disagree": 0}}, "HSE06-D3(BJ) against r²SCAN+rVV10": {"on_each_member's_sign": {"agree": 2, "disagree": 0}, "on_each_pair's_order": {"agree": 1, "disagree": 0}, "mean_difference": -0.28, "mean_absolute_difference_as_percent_of_the_mean_size": 10.6, "mean_absolute_difference_in_changes_between_members_as_percent_of_their_mean_size": 3.8}, "rev-vdW-DF2 against r²SCAN+rVV10": {"on_each_member's_sign": {"agree": 2, "disagree": 0}, "on_each_pair's_order": {"agree": 1, "disagree": 0}, "mean_difference": -0.635, "mean_absolute_difference_as_percent_of_the_mean_size": 24.1, "mean_absolute_difference_in_changes_between_members_as_percent_of_their_mean_size": 17.3}, "ωB97M-V against r²SCAN+rVV10": {"on_each_member's_sign": {"agree": 2, "disagree": 0}, "on_each_pair's_order": {"agree": 1, "disagree": 0}, "mean_difference": 0.01, "mean_absolute_difference_as_percent_of_the_mean_size": 1.1, "mean_absolute_difference_in_changes_between_members_as_percent_of_their_mean_size": 11.5}, "RPBE against r²SCAN+rVV10": {"on_each_member's_sign": {"agree": 2, "disagree": 0}, "on_each_pair's_order": {"agree": 1, "disagree": 0}, "mean_difference": -0.57, "mean_absolute_difference_as_percent_of_the_mean_size": 21.6, "mean_absolute_difference_in_changes_between_members_as_percent_of_their_mean_size": 107.7}}}, {"quantity": "the saddle's energy from the gas, in eV", "methods_and_checks": ["Plane-wave PAW DFT on slabs in the DFT code, with no zero-point terms. A learned potential proposed the structures, r²SCAN+rVV10 converged them, and any other method is a single point on those. This sort of step missed our check against measurements. Against 4 measured apparent activation energies, of silanes with silica's OH and of water with Al–CH₃, with zero-point terms added, r²SCAN+rVV10 was off by 0.27 eV on average (31% of their mean size), and too low in 2. On the same structures the error was 0.26 eV (30%) in HSE06-D3(BJ), 0.28 eV (33%) in rev-vdW-DF2, 0.48 eV (56%) in RPBE. Of 5 differences over 0.3 eV between those cases, r²SCAN+rVV10 had the right sign in 3, and was off by 0.45 eV (55%) on average. One reference was measured in supercritical CO₂, and one is our slope through two measured rates. No barrier of a metal precursor, or on a nitride, was checked. As a rough test of energies, one molecule's ligand exchanges in r²SCAN+rVV10 released this share of a whole cycle's measured heat, which includes the film's condensation: 72% for Al₂O₃. RPBE has no dispersion term, so can put a state that dispersion binds, as it does a large adsorbed molecule, far too high. The methods' agreement is therefore also counted without it."], "members": [{"member": "Cu(hfac)(vtms)", "note": "Its own record lists a doubt. Its largest rise ends at a product far above its lowest.", "r²SCAN+rVV10": -0.17, "HSE06-D3(BJ)": -0.15, "rev-vdW-DF2": 0.26, "RPBE": 2.61, "ωB97M-V": -0.23}, {"member": "Cu(hfac)₂", "note": "Its own record lists a doubt.", "r²SCAN+rVV10": -1.54, "HSE06-D3(BJ)": -1.38, "rev-vdW-DF2": -0.89, "RPBE": 1.53, "ωB97M-V": -1.61}], "agreement": {"margin": 0.03, "all methods but RPBE": {"on_each_member's_sign": {"agree": 1, "disagree": 1}, "on_each_pair's_order": {"agree": 1, "disagree": 0}}, "all methods": {"on_each_member's_sign": {"agree": 0, "disagree": 2}, "on_each_pair's_order": {"agree": 1, "disagree": 0}}, "HSE06-D3(BJ) against r²SCAN+rVV10": {"on_each_member's_sign": {"agree": 2, "disagree": 0}, "on_each_pair's_order": {"agree": 1, "disagree": 0}, "mean_difference": 0.09, "mean_absolute_difference_as_percent_of_the_mean_size": 10.5, "mean_absolute_difference_in_changes_between_members_as_percent_of_their_mean_size": 10.2}, "rev-vdW-DF2 against r²SCAN+rVV10": {"on_each_member's_sign": {"agree": 1, "disagree": 1}, "on_each_pair's_order": {"agree": 1, "disagree": 0}, "mean_difference": 0.54, "mean_absolute_difference_as_percent_of_the_mean_size": 63.2, "mean_absolute_difference_in_changes_between_members_as_percent_of_their_mean_size": 16.1}, "ωB97M-V against r²SCAN+rVV10": {"on_each_member's_sign": {"agree": 2, "disagree": 0}, "on_each_pair's_order": {"agree": 1, "disagree": 0}, "mean_difference": -0.065, "mean_absolute_difference_as_percent_of_the_mean_size": 7.6, "mean_absolute_difference_in_changes_between_members_as_percent_of_their_mean_size": 0.7}, "RPBE against r²SCAN+rVV10": {"on_each_member's_sign": {"agree": 0, "disagree": 2}, "on_each_pair's_order": {"agree": 1, "disagree": 0}, "mean_difference": 2.92, "mean_absolute_difference_as_percent_of_the_mean_size": 342.1, "mean_absolute_difference_in_changes_between_members_as_percent_of_their_mean_size": 21.2}}}, {"quantity": "the adsorption energy, in eV", "methods_and_checks": ["Plane-wave PAW DFT on slabs in the DFT code, with no zero-point terms. A learned potential proposed the structures, r²SCAN+rVV10 converged them, and any other method is a single point on those. This sort of step missed our check against measurements. Against 4 measured apparent activation energies, of silanes with silica's OH and of water with Al–CH₃, with zero-point terms added, r²SCAN+rVV10 was off by 0.27 eV on average (31% of their mean size), and too low in 2. On the same structures the error was 0.26 eV (30%) in HSE06-D3(BJ), 0.28 eV (33%) in rev-vdW-DF2, 0.48 eV (56%) in RPBE. Of 5 differences over 0.3 eV between those cases, r²SCAN+rVV10 had the right sign in 3, and was off by 0.45 eV (55%) on average. One reference was measured in supercritical CO₂, and one is our slope through two measured rates. No barrier of a metal precursor, or on a nitride, was checked. As a rough test of energies, one molecule's ligand exchanges in r²SCAN+rVV10 released this share of a whole cycle's measured heat, which includes the film's condensation: 72% for Al₂O₃. RPBE has no dispersion term, so can put a state that dispersion binds, as it does a large adsorbed molecule, far too high. The methods' agreement is therefore also counted without it."], "members": [{"member": "Cu(hfac)(vtms)", "note": "Its own record lists a doubt. In its adsorbed state a bond of the surface's own has already changed. Its largest rise ends at a product far above its lowest.", "r²SCAN+rVV10": -2.16, "HSE06-D3(BJ)": -2.15, "rev-vdW-DF2": -1.51, "RPBE": 1.18, "ωB97M-V": -2.21}, {"member": "Cu(hfac)₂", "note": "Its own record lists a doubt.", "r²SCAN+rVV10": -2.68, "HSE06-D3(BJ)": -2.5, "rev-vdW-DF2": -1.87, "RPBE": 0.83, "ωB97M-V": -2.8}], "agreement": {"margin": 0.03, "all methods but RPBE": {"on_each_member's_sign": {"agree": 2, "disagree": 0}, "on_each_pair's_order": {"agree": 1, "disagree": 0}}, "all methods": {"on_each_member's_sign": {"agree": 0, "disagree": 2}, "on_each_pair's_order": {"agree": 1, "disagree": 0}}, "HSE06-D3(BJ) against r²SCAN+rVV10": {"on_each_member's_sign": {"agree": 2, "disagree": 0}, "on_each_pair's_order": {"agree": 1, "disagree": 0}, "mean_difference": 0.095, "mean_absolute_difference_as_percent_of_the_mean_size": 3.9, "mean_absolute_difference_in_changes_between_members_as_percent_of_their_mean_size": 32.7}, "rev-vdW-DF2 against r²SCAN+rVV10": {"on_each_member's_sign": {"agree": 2, "disagree": 0}, "on_each_pair's_order": {"agree": 1, "disagree": 0}, "mean_difference": 0.73, "mean_absolute_difference_as_percent_of_the_mean_size": 30.2, "mean_absolute_difference_in_changes_between_members_as_percent_of_their_mean_size": 30.8}, "ωB97M-V against r²SCAN+rVV10": {"on_each_member's_sign": {"agree": 2, "disagree": 0}, "on_each_pair's_order": {"agree": 1, "disagree": 0}, "mean_difference": -0.085, "mean_absolute_difference_as_percent_of_the_mean_size": 3.5, "mean_absolute_difference_in_changes_between_members_as_percent_of_their_mean_size": 13.5}, "RPBE against r²SCAN+rVV10": {"on_each_member's_sign": {"agree": 0, "disagree": 2}, "on_each_pair's_order": {"agree": 1, "disagree": 0}, "mean_difference": 3.42, "mean_absolute_difference_as_percent_of_the_mean_size": 141.5, "mean_absolute_difference_in_changes_between_members_as_percent_of_their_mean_size": 32.7}}}, {"quantity": "the reaction energy, in eV", "methods_and_checks": ["Plane-wave PAW DFT on slabs in the DFT code, with no zero-point terms. A learned potential proposed the structures, r²SCAN+rVV10 converged them, and any other method is a single point on those. This sort of step missed our check against measurements. Against 4 measured apparent activation energies, of silanes with silica's OH and of water with Al–CH₃, with zero-point terms added, r²SCAN+rVV10 was off by 0.27 eV on average (31% of their mean size), and too low in 2. On the same structures the error was 0.26 eV (30%) in HSE06-D3(BJ), 0.28 eV (33%) in rev-vdW-DF2, 0.48 eV (56%) in RPBE. Of 5 differences over 0.3 eV between those cases, r²SCAN+rVV10 had the right sign in 3, and was off by 0.45 eV (55%) on average. One reference was measured in supercritical CO₂, and one is our slope through two measured rates. No barrier of a metal precursor, or on a nitride, was checked. As a rough test of energies, one molecule's ligand exchanges in r²SCAN+rVV10 released this share of a whole cycle's measured heat, which includes the film's condensation: 72% for Al₂O₃. RPBE has no dispersion term, so can put a state that dispersion binds, as it does a large adsorbed molecule, far too high. The methods' agreement is therefore also counted without it."], "members": [{"member": "Cu(hfac)(vtms)", "note": "Its own record lists a doubt. Its largest rise ends at a product far above its lowest.", "r²SCAN+rVV10": -0.14, "HSE06-D3(BJ)": -0.4, "rev-vdW-DF2": -0.02, "RPBE": 0.66, "ωB97M-V": -0.19}, {"member": "Cu(hfac)₂", "note": "Its own record lists a doubt. In RPBE another of its products lies lower.", "r²SCAN+rVV10": -0.46, "HSE06-D3(BJ)": -0.43, "rev-vdW-DF2": -0.13, "RPBE": 1.1, "ωB97M-V": -0.49}], "agreement": {"margin": 0.03, "all methods but RPBE": {"on_each_member's_sign": {"agree": 1, "disagree": 0, "too_close_to_tell": 1}, "on_each_pair's_order": {"agree": 0, "disagree": 0, "too_close_to_tell": 1}}, "all methods": {"on_each_member's_sign": {"agree": 0, "disagree": 2}, "on_each_pair's_order": {"agree": 0, "disagree": 1}}, "HSE06-D3(BJ) against r²SCAN+rVV10": {"on_each_member's_sign": {"agree": 2, "disagree": 0}, "on_each_pair's_order": {"agree": 0, "disagree": 0, "too_close_to_tell": 1}, "mean_difference": -0.115, "mean_absolute_difference_as_percent_of_the_mean_size": 48.3, "mean_absolute_difference_in_changes_between_members_as_percent_of_their_mean_size": 90.6}, "rev-vdW-DF2 against r²SCAN+rVV10": {"on_each_member's_sign": {"agree": 1, "disagree": 0, "too_close_to_tell": 1}, "on_each_pair's_order": {"agree": 1, "disagree": 0}, "mean_difference": 0.225, "mean_absolute_difference_as_percent_of_the_mean_size": 75.0, "mean_absolute_difference_in_changes_between_members_as_percent_of_their_mean_size": 65.6}, "ωB97M-V against r²SCAN+rVV10": {"on_each_member's_sign": {"agree": 2, "disagree": 0}, "on_each_pair's_order": {"agree": 1, "disagree": 0}, "mean_difference": -0.04, "mean_absolute_difference_as_percent_of_the_mean_size": 13.3, "mean_absolute_difference_in_changes_between_members_as_percent_of_their_mean_size": 6.3}, "RPBE against r²SCAN+rVV10": {"on_each_member's_sign": {"agree": 0, "disagree": 2}, "on_each_pair's_order": {"agree": 0, "disagree": 1}, "mean_difference": 1.18, "mean_absolute_difference_as_percent_of_the_mean_size": 393.3, "mean_absolute_difference_in_changes_between_members_as_percent_of_their_mean_size": 237.5}}}]}